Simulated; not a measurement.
{"material": "amorphous Zr₀.₉La₀.₁O₁.₉₅ on SiGe", "family": "amorphous insulators on silicon, germanium and other cubic channels", "design": {"channel": "SiGe", "host": "Zr", "guest": "La", "share": 0.1, "nitrogen": 0}, "what": "one cell of amorphous Zr₀.₉La₀.₁O₁.₉₅", "formula": "La4Zr31O68", "method": "Quenched from the melt with the learned potential PET-MAD, which also gave the vibrations, and relaxed with its cell in r²SCAN (our DFT code). The gap with vibrations is from one snapshot, so its difference from the gap at rest is noisy. A gap is at Γ. It passes over one filled level for every 20 anions, and up to as many empty ones that are spread over fewer than ten atoms. The optical permittivity is from r²SCAN in VASP.", "check_against_measurements": {"summary": "This method failed its check, against internal photoemission from one group on 12 channels and photoemission from seven groups on silicon. Between channels, a change in the insulator's conduction edge over the channel's valence edge was 0.68 eV off (root mean square), where 0.5 was allowed and predicting no change gives 0.70. A change of insulator was 0.69 eV off for electrons, against 0.64, and 0.87 for holes, against 0.92. Without silica, both were about twice as far off as predicting no change. Against internal photoemission, the conduction edges of insulators other than silica lay 0.5 eV too low on silicon, on average, and 0.5 eV too high on germanium. Barriers for holes were 0.7 eV too high on average, and Al₂O₃'s and HfO₂'s on silicon 0.9 to 2.3 eV too high. Nine of the alloy channels weren't compared, SiGe among them. The channel's gap, which the barrier for electrons subtracts, is unchecked, as are the density, the permittivity and the bonds.", "properties": {}}, "caveats": ["By our own rule, a cell is partly crystallised if its cations' strongest Bragg peak is over half a perfect crystal's. Glassy ones have 0.15 to 0.4 of it, and some lie between.", "The hybrid's gaps of these glasses can miss those of real films by about 2 eV either way. Silica's is 9.9 eV against a measured 8.9 (Afanas'ev and Stesmans, 2000)."], "quench_ps": 14.1, "partly_crystallised": false, "density_g_cm3": 5.364, "optical_permittivity_zz": 4.46, "gap_ev": {"r2scan": 4.221, "hse06": 5.308, "dielectric_dependent_pbe0": 5.829, "dielectric_dependent_pbe0_with_vibrations": 5.644}, "cations": {"La": {"anions_around": 8.25, "median_bond_angstrom": 2.569}, "Zr": {"anions_around": 6.548, "median_bond_angstrom": 2.128}}, "largest_force_left_ev_angstrom": 0.035, "structure_from_learned_potential": {"lattice_angstrom": [[11.142, 0.0, 0.0], [0.0, 11.142, 0.0], [0.0, 0.0, 11.142]], "sites_fractional": [["O", 0.693, 0.1058, 0.6206], ["Zr", 0.8575, 0.5399, 0.707], ["Zr", 0.1359, 0.2512, 0.3184], ["O", 0.7934, 0.643, 0.0897], ["Zr", 0.4026, 0.2028, 0.1577], ["O", 0.0278, 0.9133, 0.6022], ["O", 0.9585, 0.6922, 0.6858], ["Zr", 0.4969, 0.3519, 0.9212], ["O", 0.5158, 0.7314, 0.4603], ["O", 0.1718, 0.3951, 0.8509], ["Zr", 0.895, 0.0936, 0.964], ["O", 0.8086, 0.2671, 0.0003], ["O", 0.1703, 0.34, 0.4888], ["O", 0.827, 0.5939, 0.3179], ["Zr", 0.05, 0.8202, 0.7769], ["Zr", 0.7099, 0.2457, 0.1582], ["O", 0.7758, 0.2163, 0.3424], ["O", 0.3579, 0.3726, 0.6736], ["Zr", 0.8654, 0.0107, 0.6398], ["O", 0.0095, 0.7729, 0.9471], ["O", 0.7556, 0.8735, 0.6846], ["Zr", 0.6576, 0.6826, 0.9695], ["O", 0.3017, 0.6974, 0.174], ["O", 0.3998, 0.3936, 0.1488], ["O", 0.5589, 0.2513, 0.2749], ["O", 0.7712, 0.0807, 0.1345], ["O", 0.3432, 0.252, 0.9658], ["O", 0.5816, 0.3387, 0.7614], ["O", 0.8609, 0.0034, 0.4595], ["O", 0.3895, 0.4878, 0.4636], ["Zr", 0.1619, 0.3567, 0.0358], ["Zr", 0.27, 0.5185, 0.7508], ["Zr", 0.3199, 0.2453, 0.5378], ["O", 0.6015, 0.7517, 0.8098], ["O", 0.194, 0.1711, 0.6911], ["O", 0.0096, 0.1425, 0.2609], ["O", 0.3342, 0.2594, 0.3392], ["Zr", 0.6409, 0.1731, 0.4585], ["O", 0.0316, 0.6897, 0.1559], ["Zr", 0.5214, 0.4595, 0.6064], ["O", 0.5045, 0.2899, 0.5063], ["O", 0.8404, 0.3851, 0.812], ["O", 0.8791, 0.8546, 0.2636], ["O", 0.7437, 0.0931, 0.8461], ["O", 0.198, 0.682, 0.8346], ["Zr", 0.4008, 0.5648, 0.0851], ["La", 0.2606, 0.0549, 0.9393], ["O", 0.2818, 0.8492, 0.5397], ["O", 0.2702, 0.8549, 0.0085], ["Zr", 0.6428, 0.9387, 0.8275], ["Zr", 0.4716, 0.4088, 0.3289], ["O", 0.5182, 0.8828, 0.645], ["Zr", 0.0696, 0.4847, 0.5116], ["Zr", 0.9821, 0.5224, 0.221], ["O", 0.371, 0.87, 0.3197], ["Zr", 0.0647, 0.2733, 0.7596], ["O", 0.7935, 0.5989, 0.869], ["O", 0.9643, 0.9763, 0.0753], ["Zr", 0.7422, 0.2518, 0.7281], ["Zr", 0.8755, 0.0386, 0.2809], ["O", 0.2238, 0.5359, 0.0366], ["O", 0.3757, 0.0717, 0.5622], ["O", 0.4007, 0.5016, 0.9008], ["O", 0.0816, 0.6123, 0.3767], ["Zr", 0.8909, 0.8041, 0.0884], ["Zr", 0.1942, 0.0008, 0.5884], ["O", 0.624, 0.4854, 0.4137], ["O", 0.6757, 0.5639, 0.6498], ["La", 0.3001, 0.6751, 0.4108], ["O", 0.2004, 0.5824, 0.594], ["Zr", 0.6446, 0.6743, 0.3227], ["Zr", 0.7993, 0.4194, 0.4024], ["O", 0.9526, 0.9751, 0.8194], ["La", 0.9327, 0.7581, 0.45], ["Zr", 0.6313, 0.7417, 0.6158], ["Zr", 0.4198, 0.8497, 0.1503], ["O", 0.434, 0.6038, 0.6808], ["O", 0.5784, 0.0221, 0.3971], ["O", 0.7411, 0.3308, 0.5612], ["O", 0.4967, 0.5767, 0.2483], ["Zr", 0.1643, 0.7067, 0.0279], ["O", 0.7363, 0.8558, 0.9735], ["O", 0.5607, 0.2344, 0.0468], ["Zr", 0.4519, 0.9247, 0.4764], ["O", 0.1341, 0.4104, 0.2133], ["O", 0.8858, 0.534, 0.5231], ["O", 0.4767, 0.7168, 0.0101], ["O", 0.1718, 0.1153, 0.4526], ["La", 0.3829, 0.7949, 0.7975], ["O", 0.0189, 0.432, 0.6798], ["O", 0.7994, 0.4061, 0.1926], ["O", 0.9174, 0.1834, 0.6911], ["O", 0.4751, 0.9712, 0.8732], ["O", 0.9899, 0.4569, 0.0412], ["O", 0.9775, 0.3858, 0.3673], ["O", 0.0521, 0.203, 0.9336], ["Zr", 0.8142, 0.4536, 0.9913], ["O", 0.592, 0.7957, 0.2046], ["O", 0.2126, 0.2061, 0.1419], ["O", 0.7349, 0.7535, 0.4675], ["O", 0.6176, 0.4837, 0.0007], ["O", 0.2066, 0.9276, 0.7693], ["O", 0.4003, 0.0295, 0.115]]}, "structure_after_r2scan": {"lattice_angstrom": [[11.212, 0.081, -0.046], [0.081, 11.152, -0.062], [-0.046, -0.062, 11.071]], "sites_fractional": [["O", 0.6988, 0.1083, 0.6147], ["Zr", 0.8581, 0.5402, 0.706], ["Zr", 0.1369, 0.251, 0.318], ["O", 0.798, 0.6388, 0.0858], ["Zr", 0.4028, 0.2036, 0.158], ["O", 0.0315, 0.9109, 0.6014], ["O", 0.9569, 0.6911, 0.6876], ["Zr", 0.493, 0.3483, 0.9187], ["O", 0.5166, 0.7324, 0.4646], ["O", 0.17, 0.396, 0.8519], ["Zr", 0.8958, 0.0936, 0.9619], ["O", 0.8024, 0.266, 0.9938], ["O", 0.1732, 0.3434, 0.487], ["O", 0.8259, 0.5913, 0.3147], ["Zr", 0.0532, 0.8184, 0.7751], ["Zr", 0.7081, 0.2454, 0.1549], ["O", 0.7764, 0.212, 0.3391], ["O", 0.36, 0.3712, 0.6779], ["Zr", 0.8649, 0.0096, 0.6403], ["O", 0.0111, 0.7726, 0.945], ["O", 0.7575, 0.8729, 0.6838], ["Zr", 0.6545, 0.6812, 0.9725], ["O", 0.3017, 0.6997, 0.1741], ["O", 0.3973, 0.394, 0.1514], ["O", 0.5596, 0.2509, 0.2753], ["O", 0.7741, 0.0813, 0.1292], ["O", 0.3425, 0.2491, 0.9659], ["O", 0.5857, 0.3408, 0.7625], ["O", 0.867, 0.9985, 0.4577], ["O", 0.3919, 0.4901, 0.4672], ["Zr", 0.1605, 0.3589, 0.0366], ["Zr", 0.2685, 0.5184, 0.7521], ["Zr", 0.3212, 0.2467, 0.5388], ["O", 0.6019, 0.7509, 0.8108], ["O", 0.1906, 0.1748, 0.691], ["O", 0.0113, 0.1427, 0.2609], ["O", 0.3357, 0.259, 0.3399], ["Zr", 0.64, 0.1746, 0.4542], ["O", 0.0316, 0.6886, 0.1538], ["Zr", 0.5218, 0.4613, 0.6102], ["O", 0.5051, 0.2912, 0.5079], ["O", 0.8491, 0.3836, 0.809], ["O", 0.8795, 0.8553, 0.2593], ["O", 0.7461, 0.0898, 0.8399], ["O", 0.2003, 0.6841, 0.8355], ["Zr", 0.4003, 0.564, 0.0862], ["La", 0.2476, 0.0578, 0.9479], ["O", 0.2859, 0.8519, 0.5443], ["O", 0.2686, 0.8584, 0.0122], ["Zr", 0.6425, 0.937, 0.8307], ["Zr", 0.4717, 0.4091, 0.3306], ["O", 0.5237, 0.8885, 0.6495], ["Zr", 0.0697, 0.4877, 0.5094], ["Zr", 0.9804, 0.5252, 0.2188], ["O", 0.375, 0.8689, 0.3213], ["Zr", 0.0605, 0.2773, 0.7598], ["O", 0.785, 0.5939, 0.8667], ["O", 0.9657, 0.9755, 0.0733], ["Zr", 0.7449, 0.2521, 0.7269], ["Zr", 0.8784, 0.04, 0.2786], ["O", 0.222, 0.5367, 0.0391], ["O", 0.3743, 0.0733, 0.5654], ["O", 0.3961, 0.4966, 0.9038], ["O", 0.0802, 0.6158, 0.3768], ["Zr", 0.8906, 0.8029, 0.0842], ["Zr", 0.1935, 0.0048, 0.5909], ["O", 0.6266, 0.4841, 0.4097], ["O", 0.6745, 0.5659, 0.647], ["La", 0.3013, 0.6772, 0.4118], ["O", 0.1997, 0.5838, 0.5946], ["Zr", 0.6437, 0.6702, 0.3239], ["Zr", 0.8014, 0.4177, 0.4004], ["O", 0.9534, 0.9727, 0.8188], ["La", 0.9313, 0.7626, 0.448], ["Zr", 0.635, 0.7442, 0.6165], ["Zr", 0.4191, 0.85, 0.1489], ["O", 0.4307, 0.601, 0.6879], ["O", 0.5764, 0.0224, 0.3997], ["O", 0.743, 0.3311, 0.5601], ["O", 0.491, 0.5771, 0.2526], ["Zr", 0.1657, 0.7083, 0.0294], ["O", 0.7359, 0.8529, 0.9757], ["O", 0.5581, 0.2339, 0.046], ["Zr", 0.4522, 0.9262, 0.4799], ["O", 0.1328, 0.412, 0.2141], ["O", 0.8852, 0.5336, 0.5216], ["O", 0.4719, 0.7143, 0.0067], ["O", 0.1735, 0.1164, 0.4516], ["La", 0.3834, 0.7991, 0.7973], ["O", 0.022, 0.4359, 0.6782], ["O", 0.7963, 0.4028, 0.1903], ["O", 0.9193, 0.1807, 0.691], ["O", 0.4787, 0.9686, 0.8821], ["O", 0.9866, 0.4532, 0.0404], ["O", 0.9785, 0.3852, 0.3661], ["O", 0.0512, 0.2026, 0.9339], ["Zr", 0.8114, 0.4519, 0.9898], ["O", 0.593, 0.7859, 0.1982], ["O", 0.2121, 0.2068, 0.1409], ["O", 0.7344, 0.7526, 0.4651], ["O", 0.6131, 0.4849, 0.003], ["O", 0.2062, 0.9313, 0.7719], ["O", 0.3991, 0.0298, 0.1217]]}, "run_times": ["r²SCAN and HSE06 on the channel's crystal in our DFT code (8 atoms): 40 s on 16 vCPUs (AMD EPYC).", "melt, quench and vibrations of the glass with PET-MAD, 6 runs (103 atoms): 1,222 to 3,414 s each on 4 vCPUs (AMD EPYC, Intel Xeon).", "r²SCAN relaxation of the glass in our DFT code, 6 runs (103 atoms): 112 to 885 s each on 16 vCPUs (AMD EPYC, Intel Xeon).", "levels of the glass in our DFT code, once with HSE06 and twice with dielectric-dependent PBE0, 6 runs (103 atoms): 249 to 346 s each on 16 vCPUs (AMD EPYC, Intel Xeon).", "melt and quench of the insulator on the channel with PET-MAD, 10 runs (219 atoms): 599 to 1,039 s each on 16 vCPUs (AMD EPYC, Intel Xeon).", "r²SCAN relaxation of the stack in our DFT code, 10 runs (219 atoms): 155 to 654 s each on 16 vCPUs (Intel Xeon)."]}